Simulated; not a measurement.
{"formula": "KCoPO4·H2O", "space_group": "Pc", "property": "magnetic ordering temperature, exchange couplings and magnons", "method": {"name": "r²SCAN+U (U = 2.3 eV on Co) fit to collinear orders' energies, with a classical Monte Carlo", "program": "The DFT code and UppASD 6.0.2", "known_error": "On oxides and fluorides with a U it was mostly too low, and came within a quarter of the measured ordering temperature for 7 of 9 in our first test but only 1 of 11 in a second, where it gave 0.1 to 2 times the measured one, and it was far too high for a ferromagnetic iodide."}, "notes": ["The couplings are from the energies of collinear orders, with the relaxed crystal held. 13 runs were made, in cells of up to 80 atoms. The k-meshes have 12 to 36 points.", "The Curie–Weiss temperature is much rougher than an ordering temperature, and can have the wrong sign where couplings compete.", "A coupling's neighbours are the number of such pairs that an atom of its first site has, on average.", "With the same couplings, quantum spins S would have mean-field and Curie–Weiss temperatures (S + 1)/S times as large as these classical ones.", "With a U the couplings and magnons may still be too strong. Classical spins order too low, which can hide that in the temperature.", "The remaining notes are on the crystal's structure and ground state.", "In our tests on oxides, the gap in r²SCAN with a U missed measured ones by 0.5 eV on average, and was about as often too wide as too narrow.", "r²SCAN+U can choose the wrong magnetic order, or give one to a crystal that really has none."], "caution": "Some of these results are doubtful; see the notes after them.", "values": {"neel_temperature_K": 4.1, "mean_field_temperature_K": 10, "curie_weiss_temperature_K": -9.3, "model_keeps_the_order": true, "magnon_bandwidth_meV": 1.9, "fastest_magnon_speed_km_per_s": 1.2, "mean_spins_with_what_they_induce_μB": {"Co": 3.0}, "chief_couplings": [{"pair": "Co–Co", "distance_Å": 3.6, "neighbours": 2, "spins": "parallel", "J_meV": 0.07}, {"pair": "Co–Co", "distance_Å": 3.78, "neighbours": 2, "spins": "opposed", "J_meV": -0.64}, {"pair": "Co–Co", "distance_Å": 4.79, "neighbours": 2, "spins": "opposed", "J_meV": 0.04}, {"pair": "Co–Co", "distance_Å": 5.59, "neighbours": 2, "spins": "opposed", "J_meV": -0.67}, {"pair": "Co–Co", "distance_Å": 7.18, "neighbours": 2, "spins": "parallel", "J_meV": 0.0}]}, "structure": {"cell": {"a": 4.786, "b": 8.251, "c": 7.184, "beta": 128.95}, "sites": [["K", "2a", 0, 0.0443, 0], ["Co", "2a", 0.1202, 0.4853, 0.9952], ["H", "2a", 0.476, 0.3097, 0.8903], ["H", "2a", 0.6522, 0.2933, 0.1632], ["P", "2a", 0.5607, 0.2859, 0.5001], ["O", "2a", 0.215, 0.377, 0.2862], ["O", "2a", 0.4248, 0.2868, 1], ["O", "2a", 0.4915, 0.1062, 0.4958], ["O", "2a", 0.6452, 0.3695, 0.7266], ["O", "2a", 0.8676, 0.3127, 0.4892]], "relaxed_in": "r²SCAN+U (U = 2.3 eV on Co)", "starting_structure": "a calculated one from the Materials Project"}, "ground_state": {"method": "r²SCAN+U", "program": "dft", "energy_above_hull_meV_per_atom": 1, "magnetic_order": "antiferromagnetic"}, "notes_on_the_results": {"notes": ["They are fitted to E = −Σ J e·e over pairs of unit vectors, so a positive J favours parallel spins. There are 6 couplings, out to 8.3 Å, which take in those of longer bonds. Of the couplings, 1 is too small to tell from none, and taken as none. The fit misses the energies by 0.00 meV per spin, where those energies span 2.6 meV per spin.", "All of one atom's couplings add up to: Co +2.69 meV. In such a sum each counts as positive where it favours this order. In the model, parallel spins lie 2.5 meV per spin above this order, with the structure held.", "In the model this order is stable against every small turn, so no spiral, canting or other order lies lower.", "In one direction its order has next to no stiffness, since its layers or chains are hardly coupled or since couplings cancel, and a lone layer or chain of such spins never quite orders. So the Monte Carlo's figure is only an estimate: the temperature at which the order spreads across the finite sample that was simulated, or across one of its layers. Whether and where the real crystal orders would depend on its anisotropy and on quantum fluctuations, which are left out.", "The magnons are from linear spin-wave theory without anisotropy. The long waves' speed in the slowest direction couldn't be settled.", "The remaining notes are on the crystal's structure and ground state.", "The crystal's relaxation began in space group Pm with 20 atoms in the primitive cell, and didn't keep that symmetry."]}, "run_times": {"this_property": ["r²SCAN+U single point, 13 runs (spin-polarised): from 37 s (40 atoms, 36 k-points) to 2.5 min (80 atoms, 18 k-points) on 16 vCPUs (AMD EPYC), summing to 17 min.", "UppASD, classical Heisenberg Monte Carlo temperature scan with the model's ground state and spin waves (4 spins and 20 couplings per cell, supercells of some thousands of spins): 32 s on 16 vCPUs (AMD EPYC).", "Together these used 4.6 vCPU-hours."]}}